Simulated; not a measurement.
{"formula": "U3O6S2", "space_group": "Amm2", "property": "band gap", "method": {"name": "HSE06, without phonons or spin–orbit coupling", "program": "dft", "known_error": "We have no test on such magnets, and in our tests on four magnetic dioxides of actinides HSE06 missed the measured gap by 0.3 eV on average."}, "notes": ["Whether the gap is direct is judged in the zone of the magnetic cell, which is twice as large as the crystal's primitive cell and folds its bands.", "HSE06 with spin–orbit coupling isn't set up here for magnets.", "Spin–orbit coupling, which is left out, splits a partly filled f shell, and may change this gap markedly.", "The remaining notes are on the crystal's structure and ground state.", "The ground state's moments on uranium are the spins alone, without the orbital moments that spin–orbit coupling brings. The real moments on uranium, and their order, may be quite different, or they may vanish.", "The ground state's two gaps alone don't show whether spin–orbit coupling has inverted the bands.", "r²SCAN+U can choose the wrong magnetic order, or give one to a crystal that really has none."], "structure": {"cell": {"a": 4.122, "b": 12.303, "c": 7.616}, "sites": [["U", "2a", 0, 0, 0], ["U", "4d", 0, 0.1838, 0.3636], ["O", "2a", 0, 0, 0.291], ["O", "2b", 0.5, 0, 1.0027], ["O", "4d", 0, 0.1657, 0.0753], ["O", "4e", 0.5, 0.1829, 0.3643], ["S", "4d", 0, 0.1184, 0.705]], "relaxed_in": "r²SCAN+U (U = 1 eV on uranium)", "starting_structure": "a calculated one, made by putting other elements into a structure from the Materials Project or the Crystallography Open Database and relaxing it with the learned potential PET-OMat"}, "values": {"band_gap_eV": 1.45, "gap_type": "indirect", "least_direct_gap_eV": 1.48, "band_gap_with_spin_orbit_eV": null, "sizes_of_the_largest_moments_within_atomic_spheres_μB": {"U": 0.88}}, "ground_state": {"method": "r²SCAN+U", "program": "dft", "energy_above_hull_meV_per_atom": 206, "band_gap_eV": 0.77, "band_gap_with_spin_orbit_eV": 0.45, "magnetic_order": "antiferromagnetic"}, "run_times": {"this_property": ["HSE06 single point with band energies, 2 runs (22 atoms, 3×3×3 k-mesh, bands at 5 k-points, spin-polarised): 13 to 15 min each on 16 vCPUs (Intel Xeon).", "PBEsol+U single point, 2 runs (22 atoms, 8 k-points, spin-polarised): 65 s to 2.3 min each on 4 vCPUs (Intel Xeon).", "PBEsol+U search for the lowest filling of the orbitals (22 atoms, 8 k-points, spin-polarised, light settings): 16 min on 4 vCPUs (Intel Xeon).", "Together these used 8.6 vCPU-hours."]}}